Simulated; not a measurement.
{"property": "adsorption energy", "adsorbate": "GaMe3", "adsorbate_name": "trimethylgallium", "adsorbate_formula": "C3H9Ga", "surface": "bare TiN(100)", "series": ["Adsorption of compounds of Ga on bare TiN(100), changing the ligands", "Adsorption of the compounds MMe3 on bare TiN(100), changing the central atom M", "Adsorption of GaMe3 on the bare (100) faces of cubic nitrides and carbides, changing the compound", "Adsorption of GaMe3 on the metals, nitrides and oxides that meet in selective deposition, changing the surface"], "definition": "The energy of the slab with one adsorbate, less those of the relaxed clean slab and the free adsorbate, so that a negative one means binding. It has no zero-point, thermal or spin–orbit term.", "method": "Plane-wave PAW DFT, with a dipole correction and Gaussian smearing of 0.2 eV, extrapolated to none. r²SCAN+rVV10 relaxed the slabs at a cutoff of 570 eV with a shifted 2×2 mesh, and their energies are single points with a Γ-centred 3×3 mesh. rev-vdW-DF2 and vdW-DF2 each relaxed the lowest structure and its references again, with no search of its own (so a looser form may be lower in it) and with the slab scaled to its own lattice, at 510 eV (570 for vdW-DF2). The free adsorbate is in a box, at Γ with 0.01 eV of smearing, relaxed from a conformer that the learned potential OrbMol chose. The DFT code's cutoffs are the middle of a smooth edge, and its single points have its search for lower electronic states. The slab's runs have no spin.", "slab": "The slab was cut from the bulk crystal, with 4 atomic layers. The lowest 2 are held at the bulk's places. Its cell has 52 Ti and 52 N, and one adsorbate on one side, which is 0.86 per nm².", "search": "The learned potential PET-MAD with D3 and another learned potential proposed poses from 240 starts and 48 further moves. DFT took a few steps in 7 trials, and went on to relax 4. The search was for the whole molecule, and didn't look for its reactions, whose products may lie much lower. Starts were put in contact, so a barrier may lie between the gas and a structure here.", "known_errors": "Against 5 measured energies of small molecules on RuO₂, IrO₂ and TiN, r²SCAN+rVV10 failed our check. It missed them by 0.47 eV on average (41% of their mean), mostly binding too strongly. The other methods' errors in the energies were 31% in rev-vdW-DF2, 17% in vdW-DF2 and 36% in RPBE. None of those adsorbates had Ga. Against the RPA on its own structures, on Cu, Ru, Mo and TiN, r²SCAN+rVV10 bound molecules more strongly by 0.42 eV on average (44%, in 38 cases), and atoms and radicals by 0.45 eV (12%, in 17). rev-vdW-DF2 did so by 21% and 13%. In 70 random cases, two searches that were at least as thorough as this one differed by over 0.05 eV in five (by up to 1.2 eV, or about 50%), and in a sixth only one of them found a minimum with the molecule whole. So a lower structure is missed in a few per cent or more. In 25 cases, 1.3 to 2 times the area moved the energy by 0.02 eV on average (1%), and 0.19 at most. On ten metallic faces two more held layers moved CO's and O's energies by 0.06 eV on average (2%), and by 0.13 at most. ", "adsorption_energy_eV": {"r²SCAN+rVV10": -1.57, "rev-vdW-DF2": -1.22, "vdW-DF2": -0.8}, "agreement": "The 3 functionals agree on the sign. They span 0.77 eV, or 49% of r²SCAN+rVV10's value.", "log10_of_the_desorption_rate_per_s": {"about": "Only an estimate, which takes the binding energy for the barrier. Its prefactor of 1e16 per second is assumed, and could be off by two or three powers of ten. Each 0.1 eV of error in the energy is about another, and r²SCAN+rVV10 mostly binds too strongly, so the true rate is probably higher, and may lie outside the range. A reaction may come first.", "150 °C": {"r²SCAN+rVV10": -3, "range_over_the_functionals": [-3, 6]}, "300 °C": {"r²SCAN+rVV10": 2, "range_over_the_functionals": [2, 9]}}, "in_r²SCAN+rVV10": {"geometry": {"about": "A bond here is a distance within 0.4 Å of the sum of two covalent radii, or 0.3 Å with H.", "binding": "Its Ga is bonded to 1 N of the surface; 1 of its C is bonded to 1 Ti of the surface.", "bonds_to_the_surface": {"adsorbate Ga (which had bonds to 3 C) to surface N (which had bonds to 5 Ti)": {"ang": [2.07], "bond_index_ICOBI": [0.53]}, "adsorbate C (which had bonds to 1 Ga and 3 H) to surface Ti (which had 5 N among its neighbours)": {"ang": [2.67], "bond_index_ICOBI": [0.12]}}, "height_of_its_lowest_Ga_over_the_outermost_N_and_Ti_ang": 2.18, "its_most_changed_bonds_free_and_adsorbed_ang": {"Ga–C": [[1.96, 2.022], [1.96, 2.01], [1.96, 1.99]]}, "angles_free_and_adsorbed_deg": {"at its bonded Ga": [[119.9, 120.0, 120.1], [108.3, 110.8, 115.1]]}, "largest_move_in_the_slab_but_for_H_ang": {"Ti": 0.08}, "shortest_distance_to_its_periodic_images_ang": 5.67}, "parts_of_the_energy_eV": {"straining_the_slab": 0.14, "straining_the_adsorbate": 0.62, "between_its_periodic_images_without_the_slab": 0.0, "joining_the_two_in_those_shapes": -2.33}, "rVV10's_term_within_the_whole_eV": -0.52, "bader_charges_e": {"net_on_the_adsorbate's_atoms": -0.15, "at_its_closest_bonds_before_and_after": {"adsorbate Ga (which had bonds to 3 C)": [1.31, 1.33], "surface N (which had bonds to 5 Ti)": [-1.78, -1.83], "adsorbate C (which had bonds to 1 Ga and 3 H)": [-0.41, -0.48], "surface Ti (which had 5 N among its neighbours)": [1.84, 1.85]}}, "dipole_of_the_free_adsorbate_debye": 0.0, "work_function_clean_and_covered_eV": [2.78, 2.98], "d_band_centre_of_the_clean_site_from_the_fermi_level_eV": {"Ti": 0.83}, "other_relaxed_structures": [{"binding": "Its Ga is bonded to 1 N of the surface; 2 of its C are each bonded to 1 Ti of the surface.", "closest_bonds": ["adsorbate Ga (which had bonds to 3 C) to surface N (which had bonds to 5 Ti), 2.07 Å", "adsorbate C (which had bonds to 1 Ga and 3 H) to surface Ti (which had 5 N among its neighbours), 2.69 Å"], "energy_from_the_same_zero_eV": -1.57}], "structure": {"about": "In Å, from the slab's nearest atom, with z along the outward normal.", "cell_ang": [[10.77, 0.0, 0.0], [0.0, 10.77, 0.0], [0.0, 0.0, 27.0]], "adsorbate": ["Ga -0.27 0.08 2.05", "C -2.11 -0.61 2.52", "H -3.05 -0.43 1.98", "H -2.26 -0.08 3.47", "H -2.06 -1.68 2.73", "C 1.08 -1.16 2.83", "H 0.88 -1.21 3.90", "H 2.12 -0.84 2.69", "H 1.01 -2.19 2.45", "C -0.08 2.01 2.60", "H 0.97 2.29 2.73", "H -0.57 2.83 2.06", "H -0.56 2.02 3.58"], "nearest_atoms_of_the_slab": ["N 0.00 0.00 0.00", "Ti -2.14 -0.42 -0.14", "Ti -0.42 2.13 -0.15", "N -4.17 -0.83 -0.07", "N -0.84 4.16 -0.06", "Ti 0.42 -2.12 -0.19", "N 1.66 2.50 -0.07", "N 2.49 -1.66 -0.08", "N -1.67 -2.50 -0.07", "N -2.51 1.67 -0.06", "Ti 2.12 0.42 -0.21", "Ti -4.58 1.26 -0.21", "N 0.83 -4.14 -0.04", "Ti -3.74 -2.91 -0.21", "Ti -2.92 3.73 -0.21", "Ti 1.24 4.58 -0.21", "Ti 2.90 -3.72 -0.21", "N 4.14 0.83 -0.05", "Ti 4.56 -1.24 -0.21"]}}, "as_the_other_functionals_relaxed_it": {"rev-vdW-DF2": {"lattice_longer_by_percent": 0.1, "bond_from_its_Ga_to_N_ang": 2.11}, "vdW-DF2": {"lattice_longer_by_percent": 2.5, "binding": "Its Ga is bonded to 1 N of the surface.", "bond_from_its_Ga_to_N_ang": 2.28}}, "orbital_levels_from_the_vacuum_eV": {"about": "An empty level within 1.2 eV of the vacuum is left out.", "r²SCAN+rVV10": {"free_adsorbate": {"highest_filled": -6.41}}}, "runs_below": "They are those on the slab with its adsorbate, and any that ran out of memory. The references' had like inputs, and are left out with their warnings. The first steps were stopped after six on purpose, which the DFT code can call a failure.", "run_times": ["relaxations with a learned potential, and not DFT (117 atoms): 27 s on one shared H100.", "search for poses with the learned potential PET-MAD-S 1.6.0 and D3 (117 atoms): 1,311 s on 16 vCPUs (AMD EPYC).", "r²SCAN+rVV10 first steps from several poses in the DFT code, 2 runs (117 atoms): 907 to 1,344 s each on 8 vCPUs (AMD EPYC).", "r²SCAN+rVV10 relaxation, 3 runs (117 atoms): 102 to 873 s each on 8 vCPUs (AMD EPYC).", "r²SCAN+rVV10 single point, 3 runs (117 atoms): 272 to 518 s each on 16 vCPUs (AMD EPYC).", "run in the DFT code that needed more memory: 362 s on 8 vCPUs (AMD EPYC).", "rev-vdW-DF2 relaxation (117 atoms): 616 s on 8 vCPUs (AMD EPYC).", "rev-vdW-DF2 single point (117 atoms): 105 s on 16 vCPUs (AMD EPYC).", "vdW-DF2 relaxation (117 atoms): 658 s on 8 vCPUs (AMD EPYC).", "vdW-DF2 single point (117 atoms): 101 s on 16 vCPUs (AMD EPYC)."]}